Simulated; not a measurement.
{"formula": "HfSnO4", "space_group": "Cmmm", "property": "surface energy and band edges", "of": {"face": "(1 0 0)", "termination": "O, with HfSnO2 at 1.33 Å beneath it as cut"}, "method": {"name": "r²SCAN on a slab, with HSE06 for the band edges that are marked so", "program": "dft", "known_error": "In our tests on ten faces, ionisation energies were on average 0.4 eV off in HSE06 and 0.8 in r²SCAN, and up to 1.1 and 1.7 too low (MgO), and seven faces' affinities 0.3 and 0.4 eV off on average, and up to 0.9 and 1.2; the surface energy is untested."}, "notes": ["The band edges are the crystal's own, and leave out the face's states in the gap.", "The cut breaks 9.1 Sn–O (2.06 Å) bonds per nm², for the two new faces together.", "The slab is bare and stoichiometric. A learned potential (PET-OMat) chose its cut and starting positions, from which r²SCAN relaxed it, with its middle held. A reconstruction may have been missed.", "The values leave out spin–orbit coupling.", "The remaining notes are on the crystal's structure and ground state.", "The gap in r²SCAN is typically 20 to 30% too narrow, by our tests."], "structure": {"cell": {"a": 6.779, "b": 6.831, "c": 3.201}, "sites": [["Hf", "2a", 0, 0, 0], ["Sn", "2c", 0.5, 0, 0.5], ["O", "4h", 0.1957, 0, 0.5], ["O", "4i", 0, 0.3062, 0]], "relaxed_in": "r²SCAN", "starting_structure": "a calculated one, made by putting other elements into a structure from the Materials Project or the Crystallography Open Database and relaxing it with the learned potential PET-OMat", "slab": {"atoms": 42, "thickness_A": 23.7, "surface_cell": {"a": 3.2, "b": 6.83, "gamma": 90.0}}}, "values": {"surface_energy_J_per_m2": 1.21, "ionisation_energy_eV": 7.83, "electron_affinity_eV": 4.78, "ionisation_energy_hse06_eV": 8.66, "electron_affinity_hse06_eV": 4.54, "gap_at_face_eV": 2.0, "filled_surface_states_above_valence_top_eV": 0.16, "empty_surface_states_below_conduction_bottom_eV": 0.89, "tensile_surface_stress_averaged_over_directions_N_per_m": 1.2, "outer_atoms_move_out_from_slab_middle_A": {"O": 0.0}}, "ground_state": {"method": "r²SCAN", "program": "dft", "energy_above_hull_meV_per_atom": 26, "magnetic_order": "none"}, "run_times": {"this_property": ["The learned potential PET-OMat, first guess at the structure, which DFT may not use (6 atoms): 8 s on 4 vCPUs (AMD EPYC).", "The learned potential PET-OMat, screening and relaxations of candidate slabs, 3 runs (at most 128 atoms): from 48 s (1 face) to 3.5 min (13 faces) on 16 vCPUs (AMD EPYC), summing to 5.2 min.", "r²SCAN relaxation in a fixed cell, 3 runs (cell with vacuum, 5 steps): from 20 s (30 atoms, 15 k-points) to 27 s (18 atoms, 20 k-points) on 4 vCPUs, summing to 69 s.", "r²SCAN relaxation in a fixed cell, 3 runs (cell with vacuum): from 27 s (42 atoms, 15 k-points, 7 steps) to 32 s (30 atoms, 20 k-points, 5 steps) on 16 vCPUs (AMD EPYC), summing to 86 s.", "r²SCAN single point, 11 runs: from 2 s (6 atoms, 175 k-points) to 59 s (42 atoms, 21 k-points, cell with vacuum) on 4 vCPUs, summing to 4.3 min.", "r²SCAN single point, 2 runs (30 atoms, 35 k-points, cell with vacuum): 28 to 30 s each on 16 vCPUs (AMD EPYC).", "r²SCAN single point with band energies, 3 runs (cell with vacuum): from 35 s (42 atoms, 21 k-points, bands at 28 k-points) to 38 s (30 atoms, 35 k-points, bands at 37 k-points) on 16 vCPUs (AMD EPYC), summing to 1.8 min.", "r²SCAN single point with band energies, 2 runs (6 atoms, bands at 1 k-point): 5 s (64 k-points) and 8 s (108 k-points) on 4 vCPUs (AMD EPYC).", "HSE06 single point (6 atoms, 64 k-points): 5 s on 16 vCPUs (AMD EPYC).", "HSE06 single point, 3 runs (cell with vacuum): from 85 s (18 atoms, 12 k-points) to 4.5 min (30 atoms, 8 k-points) on 16 vCPUs (AMD EPYC), summing to 10 min.", "Together these used 5.7 vCPU-hours.", "These runs were for 3 cuts of its faces together."]}}